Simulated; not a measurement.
{"subject": "4H-SiC with S on 1.56% of the C sites (7.6×10²⁰ cm⁻³)", "series": ["Dopants on 1.56% of the C sites of 4H-SiC (7.6×10²⁰ cm⁻³)", "S on C in 4H-SiC"], "host": {"name": "4H-SiC", "space_group": "P6_3mc", "conventional_vectors_ang": {"a": [1.539, -2.665, 0.0], "b": [-3.078, 0.0, 0.0], "c": [0.0, 0.0, -10.077]}, "about": "Its lattice was relaxed beforehand in our DFT code, with r²SCAN.", "conduction_edge_at": "M", "valence_edge_at": "Γ"}, "cell": {"about": "One neutral dopant in a periodic cell with the undoped lattice, so the dopants form an ordered array, all of them substitutional, with no pairs, clusters or compensating defects. It doesn't show whether so much can be dissolved, or how much of it would be active in a real sample. In particular, one neutral dopant can't form a negative DX centre by taking another's electron.", "formula": "Si64C63S", "nearest_dopants_apart_ang": 10.1, "vectors_ang": [[0.0, 0.0, 10.077], [12.311, 0.0, 0.0], [-6.156, 10.662, 0.0]]}, "structure": {"method": "r²SCAN in VASP 6.6.1 (our patched build), on a k-mesh of 3×3×3, through Γ, with our own optimiser. PBEsol first relaxed 12 starts with no symmetry in a cell of 72 atoms: the dopant on each of the 2 distinct sites, and on the best one or two, with its neighbours moved out or in, with a bond broken in either of two ways, and shaken. r²SCAN then relaxed the lowest few there, each with the symmetry that it nearly had, and the best once more with no symmetry and a bond stretched. The lowest, and up to three others that might be lower at this concentration, were then relaxed in this cell. A form with less symmetry is taken only if it's lower by about 0.03 eV. In r²SCAN, a dopant whose valence differs from the replaced atom's began with a moment, and unless one is given lost it, or was lower without it. A hybrid's own relaxation, which wasn't run, might trap a carrier that this leaves free.", "known_error": "The search can miss a lower form for a dopant with two or more spare electrons. ", "site": "C 2b, beside 4 Si (hexagonal)", "point_group": "m", "keeps_the_site's_symmetry": false, "dopant's_move_ang": 0.08, "bonds_ang": ["Si 2.158", "Si 2.158", "Si 2.165", "Si 2.479"], "the_replaced_atom's_bonds_ang": ["Si 1.883", "Si 1.883", "Si 1.883", "Si 1.895"], "atoms_near_the_dopant_ang": ["S 0.000 0.000 0.000", "Si -1.808 0.965 0.675", "Si -0.069 -2.048 0.675", "Si -0.059 -0.034 -2.164", "Si 2.023 1.168 0.830", "C 3.057 -0.081 -0.066", "C 1.450 0.837 2.560", "C 1.458 2.688 -0.066", "C -1.618 2.652 -0.032", "C 1.488 -2.727 -0.032", "C -1.623 0.862 2.506", "C -0.065 -1.836 2.506", "C 1.493 0.862 -2.593", "C -1.618 0.861 -2.581", "C -0.063 -1.832 -2.581", "C -3.175 -0.040 -0.030", "C -1.622 -2.730 -0.030", "Si 1.480 -0.927 3.119", "Si -0.062 1.745 3.119", "Si -0.056 3.526 0.597", "Si 3.025 -1.811 0.597", "Si 3.025 -0.041 -1.932", "Si 1.477 2.641 -1.932", "Si -1.612 -0.931 3.113", "Si -1.603 2.642 -1.934", "Si 1.486 -2.709 -1.934", "Si -3.156 -1.822 0.603", "Si -3.153 -0.038 -1.929", "Si -1.609 -2.712 -1.929"], "other_forms": [{"energy_over_it_eV": 0.19, "site": "C 2b, beside 4 Si (hexagonal)", "point_group": "3m", "keeps_the_site's_symmetry": true, "dopant's_move_ang": 0.02, "bonds_ang": ["Si 2.187", "Si 2.210", "Si 2.210", "Si 2.210"]}, {"energy_over_it_eV": 0.23, "site": "C 2a, beside 4 Si (quasi-cubic)", "point_group": "3m", "keeps_the_site's_symmetry": true, "dopant's_move_ang": 0.0, "bonds_ang": ["Si 2.190", "Si 2.209", "Si 2.209", "Si 2.209"]}], "notes": ["Another site or form lies close, and the other methods might prefer it."]}, "lattice_strain": {"method": "r²SCAN in VASP 6.6.1 (our patched build): the doped cell's stress, less the undoped cell's and corrected for the plane waves' cutoff and the forces left on its atoms, over the host's stiffness. This is the strain that would free the cell, to first order, averaged over the dopant's orientations. It includes the free carriers' own effect. The bands below are at the undoped lattice, and the gap's further change is the undoped host's under this strain, in r²SCAN.", "known_error": "Against measured lattices, for 17 dopants in Si, Ge, diamond, GaAs, GaSb and two oxides, the median error in the strain over the dopants' density was 0.25 Å³, or 9%, with every sign right, which passed our check. In those oxides, Nb's in SrTiO₃ was 1% too large, and Sn's in In₂O₃ 37% too small. It has no layered host.", "mean_linear_strain_percent": 0.283, "by_axis_percent": {"across c": 0.292, "along c": 0.266}, "linear_strain_over_the_dopants'_density_ang3": 3.75, "gap's_further_change_eV": -0.002}, "bands": {"method": "Each method is a self-consistent run in VASP 6.6.1 (our patched build) on the structure above, with a Gaussian smearing of 0.08 eV and no spin–orbit coupling. Our own script unfolds its orbitals by projecting them on the host's Bloch states. A doped cell's band edge is where most of the weight of the host's edge state has gone, so the dopant's own states may lie in the gap beyond it. Where the dopant splits degenerate states, an edge or valley is the mean of those that fold onto one k-point of the cell. Changes are from the same cell with no dopant, and an edge's own shift is against the mean potential at the cores of the host's atoms beyond the dopant's neighbours. A share on an atom is that of the weight within all the atoms' spheres. Carriers count as free where over half of their orbital (or 35%, if that gives a whole number of them) lies on the host's few states nearest the edge, or nearly all on its nearest dozen, and the edge itself holds some. Two filled orbitals that share one such state evenly count as one. The plane waves reach 430 eV, with the PAW files C_GW, S_GW and Si_GW. Levels are from the doped cell's valence edge, and their ranges are over the k-points that were run. The dopant's own are the states with over a quarter of their weight on it, within the energies that were looked at. For these levels, an edge that isn't well defined is taken as the undoped cell's, aligned by the potential at the cores, or, in a cell with no free carriers or partly filled band, as its lowest empty level, if that is higher.", "known_error": "Which of a dopant's carriers are bound, and its own levels, weren't checked against measurements, and one dopant in a cell can't be a mixture of charge states. Mo on 6.25% of In₂O₃'s In sites has no free electrons here in HSE06, though measured Mo-doped films have 2 to 5×10²⁰ cm⁻³. In our tests on F in ZnO and Al in Si, a cutoff of 620 eV with finer grids moved the meta-GGAs' change of gap, Fermi level and mass by at most 1%. For Al in 54 atoms of Si, a finer k-mesh moved HSE06's by 3%, 1% and under 1%. The array's shape matters. For 147 dopants in two shapes of cell, scaled to one concentration, r²SCAN's change of gap differed by a median of 0.012 eV (28% of it), and for one in ten by over 0.04 eV, or more than its own size.", "HSE06, a screened hybrid": {"k_mesh": "2×2×2, shifted off Γ", "spin": "It was run without spin.", "outcome": "It gives no free carriers.", "undoped_gap_eV": 3.136, "gap_change_eV": -0.015, "conduction_edge": {"shift_eV": -0.044, "weight_kept_percent": 75, "on_the_dopant_percent": 1.7, "split_between": [{"shift_eV": -1.144, "weight_percent": 12}, {"shift_eV": -0.044, "weight_percent": 75}, {"shift_eV": 0.128, "weight_percent": 8}]}, "valence_edge": {"shift_eV": -0.028, "weight_kept_percent": 97, "on_the_dopant_percent": 1.3}, "gap_between_the_cell's_filled_and_empty_bands_at_the_k_points_run_eV": 0.657, "impurity_bands_in_the_gap": [{"range_at_its_few_k_points_eV": [2.02, 2.44], "on_the_dopant_percent": 3, "on_its_neighbours_percent": 26, "can_hold_electrons": 2}], "energies_looked_at_eV": [-1.2, 6.6], "notes": ["The cell's own gap is narrower than that between these edges, since other states lie between them.", "Its k-mesh is too coarse to give a wide band's mean level or filling, and may part one such band into several entries."]}, "r²SCAN, a meta-GGA": {"k_mesh": "4×4×4, shifted off Γ", "spin": "It was run without spin.", "outcome": "It gives no free carriers.", "undoped_gap_eV": 2.605, "conduction_edge": {"note": "It isn't well defined, since the dopant spreads its weight over levels that lie well apart.", "split_between": [{"shift_eV": -0.886, "weight_percent": 13}, {"shift_eV": -0.041, "weight_percent": 75}, {"shift_eV": 0.139, "weight_percent": 7}]}, "valence_edge": {"shift_eV": -0.028, "weight_kept_percent": 97, "on_the_dopant_percent": 1.3}, "gap_between_the_cell's_filled_and_empty_bands_at_the_k_points_run_eV": 0.371, "impurity_bands_in_the_gap": [{"mean_eV": 2.07, "range_eV": [1.75, 2.2], "filled_percent": 100, "on_the_dopant_percent": 2, "on_its_neighbours_percent": 24, "can_hold_electrons": 2}], "energies_looked_at_eV": [-1.2, 6.1]}, "TASK, a meta-GGA made for band gaps": {"k_mesh": "4×4×4, shifted off Γ", "spin": "It was run without spin.", "outcome": "It gives no free carriers.", "undoped_gap_eV": 2.955, "conduction_edge": {"note": "It isn't well defined, since the dopant spreads its weight over levels that lie well apart.", "split_between": [{"shift_eV": -1.056, "weight_percent": 13}, {"shift_eV": -0.03, "weight_percent": 78}]}, "valence_edge": {"shift_eV": -0.029, "weight_kept_percent": 97, "on_the_dopant_percent": 1.3}, "gap_between_the_cell's_filled_and_empty_bands_at_the_k_points_run_eV": 0.571, "impurity_bands_in_the_gap": [{"mean_eV": 2.24, "range_eV": [1.93, 2.37], "filled_percent": 100, "on_the_dopant_percent": 2, "on_its_neighbours_percent": 25, "can_hold_electrons": 2}], "energies_looked_at_eV": [-1.2, 6.5]}, "LAK, a meta-GGA made for gaps and bonding": {"k_mesh": "4×4×4, shifted off Γ", "spin": "It was run without spin.", "outcome": "It gives no free carriers.", "undoped_gap_eV": 3.008, "gap_change_eV": -0.025, "conduction_edge": {"shift_eV": -0.051, "weight_kept_percent": 74, "on_the_dopant_percent": 2.1, "split_between": [{"shift_eV": -1.085, "weight_percent": 11}, {"shift_eV": -0.051, "weight_percent": 74}]}, "valence_edge": {"shift_eV": -0.025, "weight_kept_percent": 96, "on_the_dopant_percent": 1.3}, "gap_between_the_cell's_filled_and_empty_bands_at_the_k_points_run_eV": 0.601, "impurity_bands_in_the_gap": [{"mean_eV": 2.23, "range_eV": [1.95, 2.35], "filled_percent": 100, "on_the_dopant_percent": 2, "on_its_neighbours_percent": 25, "can_hold_electrons": 2}], "energies_looked_at_eV": [-1.2, 6.5], "notes": ["The cell's own gap is narrower than that between these edges, since other states lie between them."]}, "agreement": "The methods agree on the number of free carriers. At the undoped lattice the gap narrows in HSE06 and LAK."}, "run_times": ["PBEsol relaxation of a doped cell in VASP, 12 runs (72 atoms): 151 to 533 s each on 8 vCPUs (AMD EPYC, Intel Xeon).", "r²SCAN relaxation of a doped cell in VASP, 8 runs (72 to 128 atoms): 659 to 2,071 s each on 32 vCPUs (AMD EPYC, Intel Xeon).", "r²SCAN bands of the doped cell in VASP (128 atoms): 1,691 s on 32 vCPUs (AMD EPYC).", "r²SCAN stress of the doped cell in VASP (128 atoms): 2,433 s on 32 vCPUs (AMD EPYC).", "r²SCAN stress of the undoped cell in VASP (128 atoms): 677 s on 32 vCPUs (AMD EPYC).", "r²SCAN bands of the undoped cell in VASP (128 atoms): 841 s on 32 vCPUs (AMD EPYC).", "TASK bands of the doped cell in VASP (128 atoms): 1,711 s on 32 vCPUs (AMD EPYC).", "TASK bands of the undoped cell in VASP (128 atoms): 1,054 s on 32 vCPUs (AMD EPYC).", "LAK bands of the doped cell in VASP (128 atoms): 1,961 s on 32 vCPUs (AMD EPYC).", "LAK bands of the undoped cell in VASP (128 atoms): 961 s on 32 vCPUs (AMD EPYC).", "HSE06 bands of the doped cell in VASP (128 atoms): 13,101 s on 32 vCPUs (AMD EPYC).", "HSE06 bands of the undoped cell in VASP (128 atoms): 6,954 s on 32 vCPUs (Intel Xeon)."]}